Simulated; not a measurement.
{"formula": "CrB2O4", "space_group": "C2/c", "property": "electronic permittivity and Born charges", "method": {"name": "HSE06 perturbation theory, with the ions held, on the structure from r²SCAN+U (U = 1 eV on Cr), in its magnetic order", "program": "dft", "known_error": "In our tests of HSE06 on 15 magnetic insulators, beside four in which it gave no value or didn't finish, the electronic permittivity was typically 6% from the measured one, and no crystal's mean error was much over 10%, except in two compounds of Eu, whose values were 20 and 51% too high."}, "notes": ["The indices and the reflectance, at normal incidence, hold well below the gap and above the vibrations, and the polarisability is by Clausius and Mossotti's relation. A single permittivity is a mean over directions, and the single index and the reflectance follow from the mean electronic permittivity. The principal indices are listed lowest first, and the birefringence is their spread.", "Tensors have x along a and y in the plane of a and b, and a Born tensor is that of the atom at its site's listed position, with a row for each direction of the field. An element's sites are numbered in the structure's order.", "The structure's stability wasn't tested in HSE06.", "The remaining notes are on the crystal's structure and ground state.", "In our tests on oxides, the gap in r²SCAN with a U missed measured ones by 0.5 eV on average, and was about as often too wide as too narrow.", "r²SCAN+U can choose the wrong magnetic order, or give one to a crystal that really has none."], "caution": "The crystal's structure or ground state is in some doubt; see the notes after the results.", "structure": {"cell": {"a": 9.402, "b": 5.83, "c": 4.415, "beta": 105.65}, "sites": [["Cr", "4e", 0, 0.1679, 0.25], ["B", "8f", 0.1914, 0.3931, 0.8858], ["O", "8f", 0.1447, 0.1614, 0.9822], ["O", "8f", 0.1461, 0.4194, 0.5503]], "relaxed_in": "r²SCAN+U (U = 1 eV on Cr)", "starting_structure": "a calculated one from the Open Quantum Materials Database"}, "values": {"electronic_permittivity": 3.33, "refractive_index": 1.83, "principal_refractive_indices": [1.802, 1.825, 1.85], "birefringence": 0.048, "reflectance_below_the_gap": 0.085, "electronic_polarisability_Å3_per_formula_unit": 6.08, "electronic_permittivity_tensor": [[3.37, 0, -0.08], [0, 3.33, 0], [-0.08, 0, 3.3]], "born_charges_e": [{"site": "Cr", "mean": 2.33, "tensor": [[2.69, 0, -0.17], [0, 2.22, 0], [-0.12, 0, 2.08]]}, {"site": "B", "mean": 2.48, "tensor": [[2.29, -0.21, -0.03], [-0.28, 2.58, -0.15], [-0.1, -0.09, 2.56]]}, {"site": "O1", "mean": -1.85, "tensor": [[-2.34, -0.29, 0.04], [-0.21, -1.85, 0.2], [0.06, 0.12, -1.35]]}, {"site": "O2", "mean": -1.8, "tensor": [[-1.3, -0.35, 0.07], [-0.39, -1.84, 0.35], [0.1, 0.32, -2.26]]}]}, "ground_state": {"method": "r²SCAN+U", "program": "dft", "energy_above_hull_meV_per_atom": 70, "magnetic_order": "antiferromagnetic"}, "notes_on_the_results": {"notes": ["The remaining notes are on the crystal's structure and ground state.", "The lowest calculated mixture of competing phases rests on the fitted energy of Cr, with which that metal's compounds are usually off by 0.1 eV for each of its atoms, and seldom by over 0.3. Alloys and other metal-rich compounds of Cr are left out in r²SCAN+U, and one of them might lower the mixture."]}, "run_times": {"this_property": ["HSE06 single point (14 atoms, 36 k-points, spin-polarised): 60 s on 16 vCPUs (Intel Xeon).", "HSE06 DFPT permittivity and Born charges with their ground state (14 atoms, 36 k-points, further k-points of its own for the field's response, spin-polarised): 4.5 min on 16 vCPUs (Intel Xeon).", "Together these used 89 vCPU-minutes."]}}